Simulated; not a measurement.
{"formula": "HfZrAg2Ge4", "space_group": "P4mm", "property": "optical response and colour of a metal", "method": {"name": "r²SCAN", "program": "dft", "known_error": "In our tests on 21 metals, its reflectance near 633 nm missed the measured one by 4 percentage points in the median, but by 19 to 28 in copper, TiN and AuAl₂, and in an earlier test by 38 in VN."}, "notes": ["The spectrum is that of independent particles, without local fields or spin–orbit coupling. The free electrons' damping isn't calculated, but taken as 0.1 eV. The transitions between bands are smeared by 0.1 eV, and their lifetimes, which would smooth peaks and dips, are left out.", "A reflectance is a flat surface's at normal incidence, and the colour is that of its mirror reflection in daylight. They and ε are means over polarisations. The film is free-standing and has that mean ε, and the sunlight is AM1.5G. The sphere is far smaller than the wavelength, and a value for a range is a mean over photon energy.", "r²SCAN puts the filled d bands of Ag too high, so any transitions from them begin too low, in a true metal by some tenths of an eV.", "The lowest plasmon is taken as the first energy at which ε₁ rises through zero with an ε₂ under 2, or under 5 if that zero is sharp. The strongest peak of energy loss can lie far higher. Over 8 eV ε₁ often grazes zero, so the plasmon can be many eV wide, and another zero could have counted. Its energy hasn't been tested against measurement."], "structure": {"cell": {"a": 3.853, "c": 9.641}, "sites": [["Hf", "1a", 0, 0, 0], ["Zr", "1b", 0.5, 0.5, 0.4472], ["Ag", "2c", 0.5, 0, 0.7254], ["Ge", "1a", 0, 0, 0.5213], ["Ge", "1b", 0.5, 0.5, 0.9296], ["Ge", "2c", 0.5, 0, 0.2223]], "relaxed_in": "r²SCAN", "starting_structure": "a calculated one from the Open Quantum Materials Database"}, "values": {"unscreened_plasma_energy_of_free_electrons_eV": 4.47, "least_unscreened_plasma_energy_over_polarisations_eV": 3.62, "polarisation_of_plasmon_and_onset": "across c", "lowest_plasmon_eV": 15.57, "interband_onset_eV": null, "reflectance_percent": {"450 nm": 54, "550 nm": 59, "633 nm": 61, "650 nm": 60}, "permittivity_at_633_nm": {"ε1": -2.2, "ε2": 29}, "interband_ε2": {"0.5 eV": 34, "0.75 eV": 42, "1 eV": 40, "1.25 eV": 35, "1.5 eV": 30, "2 eV": 28, "3 eV": 15, "5 eV": 11}, "plasmonic_quality_−ε1/ε2_at_633_nm": 0.08, "colour_CIELAB": {"L*": 81, "a*": 0, "b*": 5, "C*": 5}, "sunlight_absorbed_by_an_opaque_piece_percent": 40, "daylight_through_a_10_nm_film_percent": 19, "width_of_hyperbolic_range_eV": 0.0, "absorption_of_a_small_sphere_in_water_um2_per_um3": {"400 to 700 nm": 14, "700 to 1350 nm": 4.3}, "mean_interband_ε2_from_800_to_2500_nm": 37}, "ground_state": {"method": "r²SCAN", "program": "dft", "energy_above_hull_meV_per_atom": 79, "magnetic_order": "none"}, "notes_on_the_results": {"notes": ["The free electrons' plasma energy is 4.47 eV (4.8 across c and 3.6 along c). The plasmon is given for light polarised across c, where the crystal conducts best. That polarisation's ε₁ first rises through zero at 1.62 eV, but with an ε₂ of 25 that is too damped to count as a plasmon. The lowest zero that is sharp, or has little loss, is the plasmon at 15.57 eV.", "Up to 8 eV, the mean ε₂ of the transitions between bands has a local peak of 45 at 0.8 eV. For light polarised across c, the ε₂ of the transitions between bands is already over 1 at 0.3 eV, the lowest energy that is looked at, so no onset is given. A clear window, in which it stays under 1 just above the plasmon, is looked for only where the plasmon lies under 5 eV.", "At 633 nm, depending on the polarisation, it reflects 60% across c and 62% along c, a contrast of 2 points.", "The absorption of a small sphere of it in water has no strong, clear peak between 0.5 and 5 eV, but rises to 51 μm² per μm³ by 5 eV. The sphere's plasmon needs ε₁ near −3.5 and a small ε₂.", "From 0.57 eV to 1.61 eV, ε₁ is negative for one polarisation and positive for another, and that is the widest of several such stretches. But to count as hyperbolic it has to be larger in size than ε₂ in both, and no such range is 0.05 eV wide. Within that stretch it comes nearest at 0.64 eV, where ε is −18 + 49i across c and 12 + 33i along c."]}, "run_times": {"this_property": ["r²SCAN single point with independent-particle optics (8 atoms, 384 k-points, 192-point k-mesh for the optics, 120 bands, k·p interpolation between the k-points): 2.0 min on 4 vCPUs (Intel Xeon)."]}}